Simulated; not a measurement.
{"series": "Permittivity and gap: anatase TiO₂ with 1 M for Ti and 2 F for O in 16 formula units, in the lowest arrangement found, stress-free", "what_changes": "M", "about": "These values are gathered from the members' own records, and the series may have further members that aren't given here. A pair of members is compared in the methods that have both. The methods disagree on it if two put it in opposite orders, each by more than any stated margin, and it's otherwise too close to tell if one is within that margin. Signs are counted likewise. A percentage is null where the mean size is within the margin. Agreement between methods doesn't show that they're right.", "quantities": [{"quantity": "1000 over the mean static permittivity", "methods_and_checks": ["DFT in VASP at 0 K, in small ordered cells, from structures that the learned potential PET-MAD proposed. Each functional has its own relaxations. A ferroelectric cell's permittivity is that of one frozen domain. So a dopant or strain that makes it more polar can lower it here, and yet raise it at room temperature, by bringing the Curie point nearer. No such permittivity has a check against measurements. Of the checks against measurements that bear on such cells, r²SCAN+rVV10 passed 1 and missed 3, as the members' records say. It missed the check of changes with doping and alloying. A doped cell is one arrangement in one shape of cell, either of which can decide the sign of a change."], "members": [{"member": "Ba", "r²SCAN+rVV10": 24.1, "PBEsol": 22.4, "LDA": 26.5}, {"member": "Be", "note": "By formal charges, its ions' shifts give a polarisation in µC/cm² of 4.7 in r²SCAN+rVV10, 4.5 in PBEsol and 4 in the LDA. Its own record lists a doubt.", "r²SCAN+rVV10": 23.2, "PBEsol": 21.4, "LDA": 25.0}, {"member": "Ca", "r²SCAN+rVV10": 24.7, "PBEsol": 22.9, "LDA": 26.9}, {"member": "Mg", "note": "By formal charges, its ions' shifts give a polarisation in µC/cm² of 2.4 in r²SCAN+rVV10, 2.2 in PBEsol and 2.2 in the LDA.", "r²SCAN+rVV10": 21.9, "PBEsol": 19.3, "LDA": 23.9}, {"member": "Pb", "r²SCAN+rVV10": 23.8, "PBEsol": 22.0, "LDA": 26.0}, {"member": "Sr", "r²SCAN+rVV10": 24.7, "PBEsol": 23.0, "LDA": 27.0}, {"member": "Zn", "r²SCAN+rVV10": 22.6, "PBEsol": 20.7, "LDA": 24.6}], "agreement": {"margin": 0.4, "all methods": {"on_each_member's_sign": {"agree": 7, "disagree": 0}, "on_each_pair's_order": {"agree": 17, "disagree": 0, "too_close_to_tell": 4}}, "PBEsol against r²SCAN+rVV10": {"on_each_member's_sign": {"agree": 7, "disagree": 0}, "on_each_pair's_order": {"agree": 19, "disagree": 0, "too_close_to_tell": 2}, "mean_difference": -1.9, "mean_absolute_difference_as_percent_of_the_mean_size": 8.1, "mean_absolute_difference_in_changes_between_members_as_percent_of_their_mean_size": 23.0}, "LDA against r²SCAN+rVV10": {"on_each_member's_sign": {"agree": 7, "disagree": 0}, "on_each_pair's_order": {"agree": 17, "disagree": 0, "too_close_to_tell": 4}, "mean_difference": 2.13, "mean_absolute_difference_as_percent_of_the_mean_size": 9.0, "mean_absolute_difference_in_changes_between_members_as_percent_of_their_mean_size": 19.3}}}, {"quantity": "the permittivity between fields of ±1 MV/cm along the most polarisable axis", "methods_and_checks": ["DFT in VASP at 0 K, in small ordered cells, from structures that the learned potential PET-MAD proposed. Each functional has its own relaxations. Of the checks against measurements that bear on such cells, r²SCAN+rVV10 passed none and missed 1, as the members' records say. A doped cell is one arrangement in one shape of cell, either of which can decide the sign of a change."], "members": [{"member": "Ba", "r²SCAN+rVV10": 48.7, "PBEsol": 52.5, "LDA": 43.7}, {"member": "Be", "note": "Its own record lists a doubt.", "r²SCAN+rVV10": 54.8, "PBEsol": 59.8, "LDA": 49.2}, {"member": "Ca", "r²SCAN+rVV10": 48.1, "PBEsol": 51.8, "LDA": 43.5}, {"member": "Mg", "r²SCAN+rVV10": 55.3, "PBEsol": 62.7, "LDA": 50.3}, {"member": "Pb", "r²SCAN+rVV10": 49.3, "PBEsol": 53.4, "LDA": 44.5}, {"member": "Sr", "r²SCAN+rVV10": 48.0, "PBEsol": 51.6, "LDA": 43.1}, {"member": "Zn", "r²SCAN+rVV10": 53.2, "PBEsol": 58.1, "LDA": 47.9}], "agreement": {"margin": 1.5, "all methods": {"on_each_member's_sign": {"agree": 7, "disagree": 0}, "on_each_pair's_order": {"agree": 13, "disagree": 0, "too_close_to_tell": 8}}, "PBEsol against r²SCAN+rVV10": {"on_each_member's_sign": {"agree": 7, "disagree": 0}, "on_each_pair's_order": {"agree": 14, "disagree": 0, "too_close_to_tell": 7}, "mean_difference": 4.64, "mean_absolute_difference_as_percent_of_the_mean_size": 9.1, "mean_absolute_difference_in_changes_between_members_as_percent_of_their_mean_size": 37.9}, "LDA against r²SCAN+rVV10": {"on_each_member's_sign": {"agree": 7, "disagree": 0}, "on_each_pair's_order": {"agree": 13, "disagree": 0, "too_close_to_tell": 8}, "mean_difference": -5.03, "mean_absolute_difference_as_percent_of_the_mean_size": 9.8, "mean_absolute_difference_in_changes_between_members_as_percent_of_their_mean_size": 10.3}}}, {"quantity": "the gap, in eV", "methods_and_checks": ["DFT in VASP at 0 K, in small ordered cells, from structures that the learned potential PET-MAD proposed. Each functional has its own relaxations, but for the hybrids and any G₀W₀, which are on the r²SCAN+rVV10 structures. Of the checks against measurements that bear on such cells, HSE06 passed 1 and missed none, as the members' records say. A doped cell is one arrangement in one shape of cell, either of which can decide the sign of a change."], "members": [{"member": "Ba", "r²SCAN+rVV10": 2.47, "PBEsol": 2.09, "LDA": 2.07, "HSE06": 3.64, "dielectric-dependent hybrid": 3.58}, {"member": "Be", "note": "Its own record lists a doubt.", "r²SCAN+rVV10": 2.54, "PBEsol": 2.15, "LDA": 2.12, "HSE06": 3.68, "dielectric-dependent hybrid": 3.6}, {"member": "Ca", "r²SCAN+rVV10": 2.57, "PBEsol": 2.18, "LDA": 2.16, "HSE06": 3.74, "dielectric-dependent hybrid": 3.68}, {"member": "Mg", "r²SCAN+rVV10": 2.53, "PBEsol": 2.14, "LDA": 2.11, "HSE06": 3.68, "dielectric-dependent hybrid": 3.6}, {"member": "Pb", "r²SCAN+rVV10": 2.07, "PBEsol": 1.75, "LDA": 1.66, "HSE06": 2.94, "dielectric-dependent hybrid": 2.99}, {"member": "Sr", "r²SCAN+rVV10": 2.53, "PBEsol": 2.14, "LDA": 2.12, "HSE06": 3.7, "dielectric-dependent hybrid": 3.64}, {"member": "Zn", "r²SCAN+rVV10": 2.44, "PBEsol": 2.04, "LDA": 1.98, "HSE06": 3.64, "dielectric-dependent hybrid": 3.53}], "agreement": {"margin": 0.02, "all methods": {"on_each_member's_sign": {"agree": 7, "disagree": 0}, "on_each_pair's_order": {"agree": 15, "disagree": 0, "too_close_to_tell": 6}}, "PBEsol against r²SCAN+rVV10": {"on_each_member's_sign": {"agree": 7, "disagree": 0}, "on_each_pair's_order": {"agree": 18, "disagree": 0, "too_close_to_tell": 3}, "mean_difference": -0.38, "mean_absolute_difference_as_percent_of_the_mean_size": 15.5, "mean_absolute_difference_in_changes_between_members_as_percent_of_their_mean_size": 14.8}, "LDA against r²SCAN+rVV10": {"on_each_member's_sign": {"agree": 7, "disagree": 0}, "on_each_pair's_order": {"agree": 18, "disagree": 0, "too_close_to_tell": 3}, "mean_difference": -0.419, "mean_absolute_difference_as_percent_of_the_mean_size": 17.1, "mean_absolute_difference_in_changes_between_members_as_percent_of_their_mean_size": 11.9}, "HSE06 against r²SCAN+rVV10": {"on_each_member's_sign": {"agree": 7, "disagree": 0}, "on_each_pair's_order": {"agree": 17, "disagree": 0, "too_close_to_tell": 4}, "mean_difference": 1.12, "mean_absolute_difference_as_percent_of_the_mean_size": 45.9, "mean_absolute_difference_in_changes_between_members_as_percent_of_their_mean_size": 60.8}, "dielectric-dependent hybrid against r²SCAN+rVV10": {"on_each_member's_sign": {"agree": 7, "disagree": 0}, "on_each_pair's_order": {"agree": 16, "disagree": 0, "too_close_to_tell": 5}, "mean_difference": 1.07, "mean_absolute_difference_as_percent_of_the_mean_size": 43.6, "mean_absolute_difference_in_changes_between_members_as_percent_of_their_mean_size": 40.3}}}]}